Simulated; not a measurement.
{"formula": "TbAg(C2O4)(SO4)·H2O", "space_group": "C2/m", "property": "large polarons", "method": {"name": "r²SCAN+rVV10, by Fröhlich's model and Feynman's solution of it, from the band masses, the Born charges and the vibrations at Γ, with the response to a field in r²SCAN", "program": "our DFT code", "known_error": "In our tests on six simple semiconductors and halides, the electrons' coupling lay within 20% of the value that follows from measurements in five (listed by Devreese, arXiv:cond-mat/0004497) and was half of it in CuCl (whose measured phonon we took from memory), and holes, edges of d or f bands and compounds of Pb, Bi or Po weren't tested; none of those tests used our PAW files with 4f in the core."}, "notes": ["With 4f held in the core, the band edges are those of the other electrons, and the real crystal may have a 4f level between them.", "Masses are in electron masses, at the polar phonons' energy from each band edge, and α is the Fröhlich coupling. The model leaves out short-range forces, which can trap a carrier whatever its α.", "Here k is in the reciprocal vectors of the cell that is given.", "The remaining notes are on the crystal's structure and ground state.", "Tb is calculated as trivalent, with its 4f electrons held in the core, so their moment and levels are left out. Its PAW file is pslibrary's, regenerated with an added f projector that was set by agreement with VASP.", "Tb's filled 4f level can really lie above the anions' bands, and narrow the gap greatly.", "r²SCAN+rVV10 puts Cu's and Ag's filled d levels too high, so such a compound's gap is typically 0.8 to 1.5 eV too narrow, and can close."], "caution": "Some of these results are doubtful; see the notes after them.", "structure": {"cell": {"a": 13.526, "b": 6.876, "c": 9.011, "beta": 116.12}, "sites": [["Ag", "4i", 0.0818, 0, 0.1665], ["Tb", "4i", 0.2444, 0, 0.7623], ["H", "4i", 0.3053, 0, 0.4813], ["H", "4i", 0.4179, 0, 0.6416], ["C", "4g", 0, 0.39, 0], ["C", "4i", 0.0182, 0, 0.4305], ["S", "4i", 0.3283, 0, 0.2031], ["O", "4i", 0.0557, 0, 0.7154], ["O", "4i", 0.1198, 0, 0.4723], ["O", "4i", 0.2561, 0, 0.0229], ["O", "4i", 0.3378, 0, 0.6006], ["O", "4i", 0.4441, 0, 0.238], ["O", "8j", 0.0896, 0.3083, 0.0892], ["O", "8j", 0.1986, 0.3274, 0.7217]], "relaxed_in": "r²SCAN+rVV10", "starting_structure": "a calculated one from the Materials Project"}, "values": {"electron_frohlich_coupling": null, "electron_polaron_binding_meV": null, "electron_polaron_mass_m_e": null, "hole_frohlich_coupling": null, "hole_polaron_binding_meV": null, "hole_polaron_mass_m_e": null, "mean_longitudinal_polar_phonon_meV": null}, "ground_state": {"method": "r²SCAN+rVV10", "program": "our DFT code", "energy_above_hull_meV_per_atom": 54, "magnetic_order_without_4f_moments": "none"}, "notes_on_the_results": {"notes": ["A vibration at Γ is imaginary, at 240i cm⁻¹, so the crystal would distort. That vibration's kinetic energy is 76% H and 22% O.", "ε∞ is 2.86. What follows is for the undistorted crystal, and leaves out any vibration that stays imaginary with the long wave's own field. By the others, 1/ε∞ − 1/ε₀, as a mean over directions, is 0.199. The longitudinal polar modes that screen most lie between 19 and 151 meV. One mean stands for them only roughly. Of all this, only ε∞ counts as a value.", "Electrons, at the zone-boundary point k = (0.5, 0.5, −0.5): the conductivity mass is 6.4, and α uses ⟨√m⟩² = 8.2. Summed over the polar modes, α is 10.81, and with a mean phonon of 46 meV the length √(ħ/2mω) is 3.2 Å. The polaron is bound by 699 meV, and its mass is 4400. With the band's anisotropy, the coupling is taken to add to the polaron's mass as α = 14.50 would in a round band. By direction and band, the masses run from about 4.2 to 73 or more, so one mass stands for them only roughly. The polaron's binding and mass are unsure, since so strongly coupled a carrier may well trap itself and hop, which a large polaron's model doesn't describe. None of these numbers for the electrons counts as a value, since the crystal would distort.", "Holes, at Γ: the conductivity mass is 2.5, and α uses ⟨√m⟩² = 2.9. Summed over the polar modes, α is 6.59, and with a mean phonon of 45 meV the length √(ħ/2mω) is 5.4 Å. The polaron is bound by 338 meV, and its mass is 77. With the band's anisotropy, the coupling is taken to add to the polaron's mass as α = 7.98 would in a round band. By direction and band, the masses run from about 1.2 to 5.6 or more, so one mass stands for them only roughly. The polaron's binding and mass are unsure, since so strongly coupled a carrier may well trap itself and hop, which a large polaron's model doesn't describe. None of these numbers for the holes counts as a value, since the crystal would distort, and since in r²SCAN+rVV10 another valley at the zone-boundary point k = (0.5, 0.5, −0.5), or a flat stretch of the band, lies within 0.05 eV of their edge, and the model leaves that out."]}, "run_times": {"this_property": ["Our DFT code, r²SCAN+rVV10 finite-difference Γ-point phonons with their ground state (32 atoms, 30 k-points): 86 min on 16 vCPUs (Intel Xeon).", "Our DFT code, r²SCAN DFPT permittivity and Born charges with their ground state (32 atoms, 30 k-points): 2.5 min on 16 vCPUs (AMD EPYC).", "Our DFT code, r²SCAN+rVV10 single point with band energies, 5 runs (32 atoms, 30 k-points): from 7 s (bands at 22 k-points) to 40 s (bands at 189 k-points) on 16 vCPUs, summing to 1.9 min.", "Together these used 24 vCPU-hours."]}}